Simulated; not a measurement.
{"series": "W through graphene with no defect, under biaxial tension", "what_changes": "the strain", "about": "These values are gathered from the members' own records, and the series may have further members that aren't given here. A pair of members is compared in the methods that have both. The methods disagree on it if two put it in opposite orders, each by more than any stated margin, and it's otherwise too close to tell if one is within that margin. Signs are counted likewise. A percentage is null where the mean size is within the margin. Agreement between methods doesn't show that they're right.", "quantities": [{"quantity": "the barrier for one neutral atom to pass through, from where it lands on the upper face (0 where it falls into the opening; a low one can hide a deep trap, as it leaves out the energy to get away), in eV", "methods_and_checks": ["Plane-wave PAW DFT in our DFT code, on a neutral, free-standing sheet. r²SCAN+rVV10 (in TaS₂ and NbS₂, rev-vdW-DF2) relaxed the minima and paths, which the learned potential PET-MAD-S 1.6 proposed, and the other functionals are single points at its structures. The barriers are unchecked, as we found no measured one for a metal's passage through a known opening. Against related measurements, mostly on supported sheets or bulk crystals, r²SCAN+rVV10 missed two of our marks. Taking a top under the free atom's energy plus 0.3 eV as passable, it gave 4 of 5 reported outcomes (3 of them inferred with DFT's help), but not the only one that was blocked, Au at bilayer silica. For K on graphene it gave a binding 46% (0.46 eV) stronger, and a height just over 7% lower, than those on graphite, against marks of 25% and 7%. It met our marks on 6 bond lengths in graphene's holes (1.2% off on average; 4 are EXAFS fits of N-doped carbon powders) and on adatoms' sites and magnetism (5 of 6 right, but not Co's site). The search can miss a lower path or minimum. A second one, with other random starts and twice the effort, moved 5 of 58 random cases' barriers by over 0.1 eV: one down by 0.4 eV (53%), and four up by 8 to 14%. Another learned potential led DFT to a barrier over 0.1 eV lower in 2 of 27 (by 4 to 5%), and to such a deeper minimum in 1 of 28 (by 7% of its binding). Cells about twice as large moved 10 barriers by 0.05 eV on average (1.5% of their mean, but 45% of the smallest), and their binding energies by up to 7%, though the cases that depend most on the k-mesh weren't among them. In 4 cases VASP, on the same structures, differed by up to 0.02 eV in the barrier (at most 8%) and up to 0.13 eV in the binding energy (29% of that one)."], "members": [{"member": "0%", "note": "In r²SCAN+rVV10 the cell's moment is 6 μB at the upper landing and 0 at the top, so the barrier assumes that the spin changes freely on the way.", "r²SCAN+rVV10": 5.72, "HSE06+rVV10": 6.17, "rev-vdW-DF2": 5.02, "RPBE": 5.22}, {"member": "2%", "note": "In r²SCAN+rVV10 the cell's moment is 6 μB at the upper landing and 0 at the top, so the barrier assumes that the spin changes freely on the way.", "r²SCAN+rVV10": 4.99, "HSE06+rVV10": 5.23, "rev-vdW-DF2": 4.48, "RPBE": 4.96}, {"member": "4%", "note": "In r²SCAN+rVV10 the cell's moment is 6 μB at the upper landing and 0 at the top, so the barrier assumes that the spin changes freely on the way.", "r²SCAN+rVV10": 3.64, "HSE06+rVV10": 3.79, "rev-vdW-DF2": 3.19, "RPBE": 3.78}, {"member": "6%", "note": "In r²SCAN+rVV10 the cell's moment is 0 μB at the upper landing and 2 at the top, so the barrier assumes that the spin changes freely on the way.", "r²SCAN+rVV10": 1.83, "HSE06+rVV10": 1.7, "rev-vdW-DF2": 2.22, "RPBE": 2.43}], "agreement": {"margin": 0.1, "all methods": {"on_each_member's_sign": {"agree": 4, "disagree": 0}, "on_each_pair's_order": {"agree": 6, "disagree": 0}}, "HSE06+rVV10 against r²SCAN+rVV10": {"on_each_member's_sign": {"agree": 4, "disagree": 0}, "on_each_pair's_order": {"agree": 6, "disagree": 0}, "mean_difference": 0.178, "mean_absolute_difference_as_percent_of_the_mean_size": 6.0, "mean_absolute_difference_in_changes_between_members_as_percent_of_their_mean_size": 14.1}, "rev-vdW-DF2 against r²SCAN+rVV10": {"on_each_member's_sign": {"agree": 4, "disagree": 0}, "on_each_pair's_order": {"agree": 6, "disagree": 0}, "mean_difference": -0.318, "mean_absolute_difference_as_percent_of_the_mean_size": 12.7, "mean_absolute_difference_in_changes_between_members_as_percent_of_their_mean_size": 25.6}, "RPBE against r²SCAN+rVV10": {"on_each_member's_sign": {"agree": 4, "disagree": 0}, "on_each_pair's_order": {"agree": 6, "disagree": 0}, "mean_difference": 0.0525, "mean_absolute_difference_as_percent_of_the_mean_size": 7.8, "mean_absolute_difference_in_changes_between_members_as_percent_of_their_mean_size": 26.7}}}, {"quantity": "the atom's binding energy in the deepest minimum that was found at the opening with the sheet's atoms in their places, from the free atom (positive where it binds), in eV", "methods_and_checks": ["Plane-wave PAW DFT in our DFT code, on a neutral, free-standing sheet. r²SCAN+rVV10 (in TaS₂ and NbS₂, rev-vdW-DF2) relaxed the minima and paths, which the learned potential PET-MAD-S 1.6 proposed, and the other functionals are single points at its structures. The barriers are unchecked, as we found no measured one for a metal's passage through a known opening. Against related measurements, mostly on supported sheets or bulk crystals, r²SCAN+rVV10 missed two of our marks. Taking a top under the free atom's energy plus 0.3 eV as passable, it gave 4 of 5 reported outcomes (3 of them inferred with DFT's help), but not the only one that was blocked, Au at bilayer silica. For K on graphene it gave a binding 46% (0.46 eV) stronger, and a height just over 7% lower, than those on graphite, against marks of 25% and 7%. It met our marks on 6 bond lengths in graphene's holes (1.2% off on average; 4 are EXAFS fits of N-doped carbon powders) and on adatoms' sites and magnetism (5 of 6 right, but not Co's site). The search can miss a lower path or minimum. A second one, with other random starts and twice the effort, moved 5 of 58 random cases' barriers by over 0.1 eV: one down by 0.4 eV (53%), and four up by 8 to 14%. Another learned potential led DFT to a barrier over 0.1 eV lower in 2 of 27 (by 4 to 5%), and to such a deeper minimum in 1 of 28 (by 7% of its binding). Cells about twice as large moved 10 barriers by 0.05 eV on average (1.5% of their mean, but 45% of the smallest), and their binding energies by up to 7%, though the cases that depend most on the k-mesh weren't among them. In 4 cases VASP, on the same structures, differed by up to 0.02 eV in the barrier (at most 8%) and up to 0.13 eV in the binding energy (29% of that one)."], "members": [{"member": "0%", "r²SCAN+rVV10": 0.59, "HSE06+rVV10": 0.55, "rev-vdW-DF2": 0.68, "RPBE": 0.05}, {"member": "2%", "r²SCAN+rVV10": 0.71, "HSE06+rVV10": 0.67, "rev-vdW-DF2": 0.81, "RPBE": 0.17}, {"member": "4%", "r²SCAN+rVV10": 0.85, "HSE06+rVV10": 0.8, "rev-vdW-DF2": 0.95, "RPBE": 0.3}, {"member": "6%", "r²SCAN+rVV10": 1.21, "HSE06+rVV10": 1.27, "rev-vdW-DF2": 1.63, "RPBE": 0.39}], "agreement": {"margin": 0.1, "all methods": {"on_each_member's_sign": {"agree": 3, "disagree": 0, "too_close_to_tell": 1}, "on_each_pair's_order": {"agree": 5, "disagree": 0, "too_close_to_tell": 1}}, "HSE06+rVV10 against r²SCAN+rVV10": {"on_each_member's_sign": {"agree": 4, "disagree": 0}, "on_each_pair's_order": {"agree": 6, "disagree": 0}, "mean_difference": -0.0175, "mean_absolute_difference_as_percent_of_the_mean_size": 5.7, "mean_absolute_difference_in_changes_between_members_as_percent_of_their_mean_size": 16.5}, "rev-vdW-DF2 against r²SCAN+rVV10": {"on_each_member's_sign": {"agree": 4, "disagree": 0}, "on_each_pair's_order": {"agree": 6, "disagree": 0}, "mean_difference": 0.178, "mean_absolute_difference_as_percent_of_the_mean_size": 21.1, "mean_absolute_difference_in_changes_between_members_as_percent_of_their_mean_size": 49.5}, "RPBE against r²SCAN+rVV10": {"on_each_member's_sign": {"agree": 3, "disagree": 0, "too_close_to_tell": 1}, "on_each_pair's_order": {"agree": 5, "disagree": 0, "too_close_to_tell": 1}, "mean_difference": -0.612, "mean_absolute_difference_as_percent_of_the_mean_size": 72.9, "mean_absolute_difference_in_changes_between_members_as_percent_of_their_mean_size": 42.5}}}]}